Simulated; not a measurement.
{"formula": "K2TaWO6", "space_group": "Fm-3m", "property": "magnetic ground state among collinear orders", "method": {"name": "r²SCAN+U (U = 3 eV on W)", "program": "dft", "known_error": "On oxides and halides with a U in our tests, it told rightly whether a magnet has a net moment or is an antiferromagnet in 158 of 184, missed measured ordered moments by 0.3 μB on average, and gave an order to 10 of 11 that really have none. Its competing phases and elements may have used any of our builds. Put on one zero, their energies agreed within 0.13 meV per atom in nine of ten, but about one magnetic run in fifty ended in another state."}, "notes": ["The moments are spins alone, and a site's is that within a sphere whose radius is about 0.4 of its atom's shortest bond. That holds only a third to three quarters of a 4d or 5d ion's spin.", "The values with spin–orbit coupling rest on a further run, with no atom moved and the spins started along c. All the others leave it out.", "The magnetic orders were compared without spin–orbit coupling, which is strong on W, and can change which is lowest.", "A U can give moments to a compound with one d electron that really has none, as it does the metal SrVO₃, and VO₂, whose ions really pair."], "caution": "Some of these results are doubtful; see the notes after them.", "structure": {"cell": {"a": 7.922}, "sites": [["K", "8c", 0.25, 0.25, 0.25], ["Ta", "4a", 0, 0, 0], ["W", "4b", 0.5, 0.5, 0.5], ["O", "24e", 0.2527, 0, 0]], "relaxed_in": "r²SCAN+U (U = 3 eV on W)", "starting_structure": "a calculated one from the Alexandria database"}, "values": {"magnetic_order": "antiferromagnetic", "kind_of_order_is_decided_in_this_method": false, "net_moment_μB_per_formula_unit": 0.0, "site_moments_μB": {"Ta": [0.08, -0.08], "W": [0.33, -0.33], "O": 0.0}, "with_spin_orbit": {"sizes_of_spin_moments_μB": {"W": 0.33}}, "without_it_on_the_same_k_points": {"sizes_of_spin_moments_μB": {"W": 0.34}}, "list_of_orders": [{"order": "parallel spins", "energy_meV_per_magnetic_atom": 0}, {"order": "the ground state's order (spins opposed in 1/3 of the W–W pairs at 5.60 Å)", "energy_meV_per_magnetic_atom": 2.5}, {"order": "spins opposed in half of the W–W pairs at 5.60 Å (0.2 μB on W)", "energy_meV_per_magnetic_atom": 7.6}, {"order": "spins opposed in 2/3 of the W–W pairs at 5.60 Å (0.2 μB on W)", "energy_meV_per_magnetic_atom": 16.5}]}, "ground_state": {"method": "r²SCAN+U", "program": "dft", "energy_above_hull_meV_per_atom": 21}, "notes_on_the_results": {"notes": ["By their coarse meshes of k-points, the list's energies can be several meV off.", "The lowest calculated mixture of competing phases rests on the fitted energy of W, with which that metal's compounds are usually off by 0.1 eV for each of its atoms, and seldom by over 0.3. Alloys and other metal-rich compounds of W are left out in r²SCAN+U, and one of them might lower the mixture.", "The magnetic order is undecided, since the lowest states are too close to rank with confidence. One of them has a net moment of 0.6 μB per formula unit, and the values are for another. Spins are opposed in 1/3 of the W–W pairs at 5.60 Å and in 1/3 at 7.92 Å. The spins form (100) layers 4.0 Å apart, two up and two down.", "This is the lowest state found from 15 collinear starts. The list's distances and energies, per W, are from rougher runs with fewer k-points, on the structure relaxed from parallel spins. With the two compared states relaxed and with the full k-points, this state lies 1.7 meV per W below parallel spins. The list leaves out the state without moments, which lies at +54.", "The electrons with a U may settle in several states, and this is the lowest that a search found in this cell.", "The crystal comes out as a metal with its U, which suits insulators: a U favours moments, and an order of charges or orbitals that would open a gap can be missed."]}}